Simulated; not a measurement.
{"formula": "Ga5AlSn", "space_group": "P4/mmm", "property": "plasma frequency and Fermi velocity", "method": {"name": "r²SCAN", "program": "The DFT code and BoltzTraP2 26.3.1", "known_error": "In our tests on 28 metals, its plasma frequencies missed the measured ones by 13% in the median and were mostly too high, most of all in the magnets Fe and FeSn, at 1.7 and 2.6 times the measured."}, "notes": ["BoltzTraP2 interpolated the bands from 2312 irreducible k-points. The sums over the Fermi surface are at 300 K, without spin–orbit coupling. The plasma frequency is Drude's, unscreened. All electrons are taken to have one mean free path λ, which isn't calculated. Correlations that make electrons heavier are left out.", "The remaining notes are on the crystal's structure and ground state.", "r²SCAN puts grey tin, the reference for Sn, about 0.1 eV per atom too far below white tin, the metal (against the real difference in Mehl et al., arXiv:2010.07168). So a metal's formation energy can be about 0.1 eV too high for each Sn atom, as our fit to measured intermetallics also finds, with a wide scatter. That changes its energy above the hull only where elemental Sn is a competing phase."], "values": {"plasma_frequency_eV": 8.65, "rms_fermi_velocity_1e5_m_per_s": 12.5, "resistivity_times_mean_free_path_1e-16_ohm_m2": 8.72, "lowest_plasma_frequency_eV": 8.22, "highest_plasma_frequency_eV": 8.86, "resistivity_times_mean_free_path_along_best_axis_1e-16_ohm_m2": 8.32, "resistivity_times_mean_free_path_along_worst_axis_1e-16_ohm_m2": 9.67}, "structure": {"cell": {"a": 4.135, "c": 8.115}, "sites": [["Ga", "1a", 0, 0, 0], ["Ga", "4i", 0, 0.5, 0.2415], ["Al", "1c", 0.5, 0.5, 0], ["Sn", "1b", 0, 0, 0.5]], "relaxed_in": "r²SCAN", "starting_structure": "a calculated one from the Alexandria database"}, "ground_state": {"method": "r²SCAN", "program": "dft", "energy_above_hull_meV_per_atom": 136, "magnetic_order": "none"}, "notes_on_the_results": {"notes": ["The plasma frequency is 8.86 eV in the ab plane and 8.22 along c, with a root mean square of 8.65. On their own k-mesh, these sums have 0.37 states per eV and atom at the Fermi level.", "The resistivity times λ is 8.32 × 10⁻¹⁶ Ω m² in the ab plane and 9.67 along c, with a harmonic mean of 8.72."]}, "run_times": {"this_property": ["r²SCAN single point with band energies, 2 runs (7 atoms, 300 k-points): 18 s (bands at 65 k-points) and 21 s (bands at 147 k-points) on 4 vCPUs (Intel Xeon).", "r²SCAN single point with band energies, 7 runs (7 atoms, 300 k-points): from 8 s (bands at 320 k-points) to 34 s (bands at 2,312 k-points) on 16 vCPUs (Intel Xeon), summing to 1.7 min.", "BoltzTraP2, band interpolation and Boltzmann transport, 5 runs (7 atoms): from 19 s (6 bands, 147 irreducible k-points) to 71 s (7 bands, 2,312 irreducible k-points) on 4 vCPUs (AMD EPYC), summing to 2.6 min.", "Together these used 41 vCPU-minutes."]}}